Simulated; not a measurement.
{"property": "XPS core-level shifts at a defect", "host": "α-Al₂O₃", "formula": "Al2O3", "space_group": "R-3c", "defect": "Cl on a site of O next to F on a site of O", "symbol": "Cl_O–F_O(0)", "charge": 0, "series": ["Core-level shifts of Cl in α-Al₂O₃", "Core-level shifts of F in α-Al₂O₃", "Core-level shifts of the host's atoms around a guest on a site of O next to F on a site of O in α-Al₂O₃"], "method": "Every value is calculated by DFT, and not measured, in the plane-wave PAW program VASP 6.6.1. The cell has 190 sites, on a lattice from r²SCAN in our DFT code, with one mean-value k-point, a cutoff of 410 eV and the PAW files Al_GW, Cl_GW, F and O. The start is the lowest state of this charge in an earlier search of many sites, shapes and spins, in r²SCAN and HSE06. Its relaxation is in the meta-GGA r²SCAN, as a closed shell. That state's bonds, charges and core levels are used to choose at most three atoms, within 5.5 Å of the defect. On that structure, r²SCAN, the screened hybrid HSE06 and the GGA PBEsol give each one's binding energy as the difference of two total energies (ΔSCF), without and with a whole core hole. Its electron leaves the cell, the valence electrons relax, and the atoms and the other core electrons are held. The hole has no spin, and there is no spin–orbit coupling. Such an energy holds a constant of the PAW file, so only its shift is given, from a reference in the same supercell. Our own code aligns each cell with the perfect one by its far atoms' core levels, and takes out the potential of a charged defect's images, as Kumagai and Oba's point charges (Phys. Rev. B 89, 195205) in the crystal's calculated static permittivity. Bader charges are from critic2, with the smooth valence density summed in the whole density's basins, so they can differ from all-electron ones. The warm-ups start from neutral atoms' density, which in a charged cell draws a harmless warning from VASP's mixer (BRMIX).", "definitions": "A positive shift is to a higher binding energy. It's that between two peaks of one sample, with one Fermi level, in the limit of few defects. A defect that moves the Fermi level also moves all the peaks together, which isn't counted. A charged defect's own potential is counted, with no screening by free carriers or by a nearby defect of the other sign. The initial-state part is from the Kohn–Sham core level in the ground state, and the screening part is the rest, which is negative where the electrons screen the hole better than at the reference. The final state is the one that an SCF with a closed shell reached, and there are no satellites, widths or intensities. Few atoms lie beside a dilute defect, so a shift doesn't show that its peak could be seen. A small v is a vacancy.", "lab_check": "This method missed its lab check, whose mark was a mean miss of 25%. On 36 shifts of a host's atom with one or two known bonds changed, r²SCAN's mean miss was 0.63 eV, or 56% of the measured shifts' mean size (59% in HSE06 and 52% in PBEsol). Of the 34 that were measured at 0.3 eV or more, it gave 33 the right sign and 1 almost no shift, but it gave the smaller shift of Si–H in silicon the wrong sign. All are lines of O, C, Si, Ge or As, so no metal's line was checked, and none was measured at a lone defect in a bulk crystal. They are of the same bond at a surface, at an interface or in a film, where its strain, screening and charge differ. Our shift was too large in 13 of the 14 where our defect was charged (mostly O–H), and too small in 15 of the 22 where it was neutral. On 6 shifts between two forms of a guest, mostly in heavily doped or implanted samples, r²SCAN's mean miss was 2.55 eV (89%), with every sign right. Most of that miss is from two shifts in SiO₂ between forms of opposite charge, which it made about 2.5 times too large.", "known_error": "In our tests in r²SCAN, a cell about twice as large moved 35 shifts at 16 charged defects by a mean 0.02 eV (1.5% of their mean size) and at most 0.08, and 12 shifts at 6 neutral ones by a mean 0.04 eV (6%) and at most 0.15, at a deep defect in silicon. A cutoff of 600 eV with harder PAW files for the light elements moved 20 shifts by a mean 0.01 eV (0.7%). Like atoms' core levels in the perfect cells differ by up to 0.04 eV, and mostly by under 0.01, so a shift of under 0.1 eV means little. Searching 61 defects again, with three times the random moves, found a lower state at 7 of their 183 stable charges (4%).", "notes": ["A list of an atom's neighbours stops at twelve or fourteen, and may skip mere contacts, so more atoms can lie within its range of lengths.", "In our tests on a few gas molecules, the frozen core of this PAW file for Al put two Al 2p shifts a mean 0.15 eV (12%) off all-electron ΔSCF's in PySCF."], "lines": [{"line": "Cl 2p", "atom": "Cl1", "which": "the defect's own Cl", "neighbours_in_r²SCAN": "4 Al at 2.18 to 2.34 Å, 9 O at 2.65 to 2.81 Å and 1 F at 2.67 Å", "Bader_charge_in_r²SCAN_e": -0.91, "against": "the line of Cl_O(+1) in the same crystal", "shift_eV": {"r²SCAN": -0.55, "HSE06": -0.55, "PBEsol": -0.56}, "agreement_between_methods": "The three methods agree on the sign. They span 0.01 eV, or 2% of their mean size.", "parts_in_r²SCAN_eV": {"initial_state": -0.38, "screening": -0.17}, "alignment_and_images_included_in_r²SCAN_eV": -0.33, "reference_sites_in_r²SCAN": [{"neighbours": "4 Al at 2.13 to 2.26 Å and 8 O at 2.66 to 2.76 Å", "Bader_charge_e": -0.91}]}, {"line": "F 1s", "atom": "F2", "which": "the defect's own F", "neighbours_in_r²SCAN": "2 Al at 1.75 to 1.88 Å and 2 O at 2.28 Å", "Bader_charge_in_r²SCAN_e": -0.95, "against": "the line of F_O(+1) in the same crystal", "shift_eV": {"r²SCAN": -2.8, "HSE06": -2.77, "PBEsol": -2.64}, "agreement_between_methods": "The three methods agree on the sign. They span 0.16 eV, or 6% of their mean size.", "parts_in_r²SCAN_eV": {"initial_state": -2.7, "screening": -0.1}, "alignment_and_images_included_in_r²SCAN_eV": -0.25, "reference_sites_in_r²SCAN": [{"neighbours": "4 Al at 1.94 to 2.18 Å", "Bader_charge_e": -0.94}]}, {"line": "Al 2p", "atom": "Al3", "which": "the Al whose bonds the defect changes most, or one of several such, which is on or near a site of its own, 1.3 Å from the nearest part of the defect", "neighbours_in_r²SCAN": "2 O at 1.80 to 1.86 Å, 1 F at 1.88 Å and 1 Cl at 2.23 Å", "Bader_charge_in_r²SCAN_e": 1.27, "against": "the line of Al in the perfect crystal", "shift_eV": {"r²SCAN": -0.96, "HSE06": -0.89, "PBEsol": -0.81}, "agreement_between_methods": "The three methods agree on the sign. They span 0.15 eV, or 17% of their mean size.", "parts_in_r²SCAN_eV": {"initial_state": -0.42, "screening": -0.54}, "alignment_and_images_included_in_r²SCAN_eV": 0.1, "reference_sites_in_r²SCAN": [{"neighbours": "6 O at 1.86 to 1.97 Å", "Bader_charge_e": 2.51}]}], "structure_in_r²SCAN": {"shape": "One Cl lies on a 4-fold site of O, with 4 Al at 2.18 to 2.34 Å, 7 O at 2.65 to 2.79 Å and 1 F at 2.67 Å. One F lies between the sites, with 2 Al at 1.75 to 1.88 Å and 2 O at 2.28 Å. A 4-fold site of O is empty, 2.77 Å from the Cl and 1.08 Å from the F. Those two atoms are 2.67 Å apart. Of the host's other atoms, these have drawn together: Al–Al from 3.50 to 2.63 Å. Of the host's other atoms, these have drawn apart: Al–O from 1.97 to 2.83 Å and Al–O from 1.97 to 2.81 Å.", "largest_force_eV_per_Å": 0.03, "triplet_above_the_closed_shell_at_this_structure_and_k_point_eV": 2.56, "nearest_and_most_shifted_atoms": {"columns": "atom, x, y and z (Å from the defect's middle), Bader charge (e), and initial-state shift (eV; Al 2p, Cl 2p, F 1s and O 1s) from its own site in the perfect crystal, or for one of the defect's own atoms from its reference", "rows": ["Cl1 1.372 -1.124 -0.110 -0.91 -0.38", "F2 -0.346 0.867 0.346 -0.95 -2.70", "Al3 -0.826 -0.941 0.195 +1.27 -0.42", "Al4 0.006 1.767 -1.113 +2.51 +0.17", "Al5 -2.472 0.182 -1.519 +2.37 -0.59", "Al6 -2.664 0.335 1.126 +2.45 +0.01", "Al7 2.359 -2.716 -1.217 +2.49 +0.28", "Al8 2.326 0.383 1.273 +2.50 +0.13", "O9 0.810 0.215 2.200 -1.63 -1.14", "O10 1.717 1.606 -0.301 -1.66 -0.26", "Al11 2.372 0.349 -1.627 +2.50 +0.33", "O12 -1.811 1.763 1.976 -1.66 -0.06", "O13 -0.821 3.194 -0.258 -1.67 -0.03", "O14 -3.229 1.539 -0.201 -1.70 +0.21", "O15 -1.602 -1.054 1.884 -1.70 +0.42", "O16 -1.524 1.626 -2.353 -1.69 +0.09", "O17 0.626 -2.461 2.053 -1.64 -0.87", "O18 -3.417 -1.113 -0.281 -1.69 -0.54", "Al19 -0.042 -1.104 3.181 +2.52 -0.36", "O20 3.059 -3.805 -2.457 -1.68 +0.38"]}, "references": {"Cl_O(+1)": "One Cl lies on a 4-fold site of O, with 4 Al at 2.13 to 2.26 Å and 8 O at 2.66 to 2.76 Å.", "F_O(+1)": "One F lies on a 4-fold site of O, with 4 Al at 1.94 to 2.18 Å."}, "primitive_cell_Å": ["-4.7596 0.0000 0.0000", "2.3798 -4.1219 0.0000", "-2.3798 1.3740 4.3321"], "supercell_matrix": [[-2, -3, -1], [0, 2, -1], [3, 0, -1]], "nearest_image_Å": 12.7}, "run_times": ["r²SCAN relaxation in VASP, with core levels and a triplet's single point, 3 runs (190 atoms): 535 to 736 s each on 16 vCPUs (AMD EPYC).", "r²SCAN relaxation of the perfect cell in VASP, with core levels and Bader charges (190 atoms): 284 s on 16 vCPUs (AMD EPYC).", "r²SCAN single point in VASP, and its Bader charges in critic2, 4 runs (190 atoms): 226 to 329 s each on 16 vCPUs (AMD EPYC, Intel Xeon).", "r²SCAN single points without a core hole and with each, in VASP, from a semilocal warm-up, 5 runs (190 atoms): 305 to 971 s each on 16 vCPUs (AMD EPYC).", "HSE06 single point without a core hole, in VASP, from a semilocal warm-up, 4 runs (190 atoms): 737 to 1,438 s each on 16 vCPUs (AMD EPYC, Intel Xeon).", "HSE06 single point with a core hole, in VASP, from a semilocal warm-up, 7 runs (190 atoms): 929 to 1,352 s each on 16 vCPUs (AMD EPYC, Intel Xeon).", "PBEsol single points without a core hole and with each, in VASP, from a semilocal warm-up, 5 runs (190 atoms): 177 to 479 s each on 16 vCPUs (AMD EPYC, Intel Xeon).", "PBEsol single point without a core hole, in VASP, from a semilocal warm-up (190 atoms): 63 s on 16 vCPUs (Intel Xeon)."]}